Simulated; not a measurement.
{"material": "amorphous Hf₅₆Ta₃₄Ba₁₀ oxide", "nominal_atomic_percent": {"Ba": 3.26, "Hf": 18.24, "O": 67.43, "Ta": 11.07}, "how_its_cells_were_made": "The learned potential PET-MAD-S 1.6 cooled 6 melts of about 100 atoms (starting temperature 4400 to 4500 K) at 97 to 99 K/ps, with its pressure corrected to DFT's, to 45% of their starting temperature, and then to 300 K in a few ps. VASP, in r²SCAN+rVV10 without spin, then relaxed each glass's atoms and volume at 0 K. Springs kept the hot anions from pairing. So fast a quench leaves more disorder than a real glass has, and the composition may really crystallise or unmix.", "cell": "Number 4 of 6. One cell's values scatter about the glass's.", "atoms_in_the_cell": {"Ba": 3, "Hf": 19, "O": 66, "Ta": 10}, "structure": {"method": "A learned potential's quench, last relaxed in r²SCAN+rVV10 by our DFT code.", "cubic_cell_side_angstrom": 10.9, "positions_angstrom": {"Ba": [[1.49, 5.2, 2.84], [3.84, 6.44, 10.4], [0.15, 2.0, 6.19]], "Hf": [[5.71, 1.01, 3.09], [5.86, 6.23, 3.33], [1.57, 8.59, 1.93], [4.39, 3.8, 4.59], [9.03, 4.67, 7.26], [4.0, 0.58, 6.45], [9.04, 7.99, 2.12], [8.54, 4.55, 4.05], [10.26, 2.93, 9.84], [8.03, 7.75, 5.83], [10.08, 2.47, 2.21], [1.82, 5.4, 6.69], [9.14, 10.17, 7.9], [1.04, 8.91, 8.16], [0.02, 8.21, 4.85], [7.18, 1.82, 6.08], [8.44, 4.89, 0.83], [3.19, 10.15, 10.2], [5.88, 9.76, 8.37]], "O": [[5.16, 4.63, 6.14], [9.06, 0.79, 1.25], [9.88, 8.46, 6.6], [7.97, 6.13, 2.58], [3.93, 10.55, 8.28], [6.16, 7.18, 5.08], [5.4, 5.19, 8.68], [10.38, 9.24, 1.22], [3.15, 1.33, 10.63], [8.14, 2.87, 10.5], [5.32, 7.86, 8.1], [4.17, 9.59, 5.56], [1.13, 10.32, 9.87], [3.39, 8.93, 0.97], [7.5, 8.95, 1.29], [4.11, 5.37, 3.35], [9.11, 6.05, 5.31], [9.61, 0.71, 9.69], [6.46, 4.45, 3.97], [3.66, 6.74, 6.37], [0.35, 1.8, 0.58], [1.15, 7.06, 0.36], [1.13, 2.6, 9.04], [10.38, 3.85, 3.66], [2.36, 0.82, 5.16], [1.15, 9.6, 3.8], [8.27, 3.45, 2.26], [1.93, 2.51, 2.63], [2.69, 8.5, 9.18], [6.37, 0.56, 1.19], [9.73, 5.15, 9.35], [0.14, 10.6, 7.55], [1.67, 8.91, 6.22], [0.85, 6.77, 8.31], [7.51, 6.24, 7.26], [9.51, 2.92, 8.07], [7.04, 3.4, 7.76], [5.46, 7.28, 1.62], [4.59, 3.35, 10.2], [0.06, 4.63, 6.75], [6.78, 4.99, 10.74], [5.96, 0.44, 6.98], [1.49, 10.62, 1.51], [7.46, 9.14, 7.15], [10.89, 1.14, 3.53], [2.73, 4.76, 8.45], [10.32, 4.06, 0.76], [8.89, 8.51, 4.11], [7.62, 10.24, 9.47], [9.3, 6.74, 0.49], [10.15, 8.51, 9.34], [6.28, 1.57, 9.6], [5.25, 9.63, 10.38], [2.56, 3.97, 0.5], [4.96, 1.84, 5.02], [3.6, 0.68, 2.57], [7.32, 1.3, 4.17], [1.31, 6.72, 5.2], [4.86, 2.85, 2.37], [2.93, 7.83, 3.35], [8.49, 3.42, 5.69], [5.51, 9.87, 3.07], [3.49, 2.2, 7.61], [2.54, 4.08, 5.35], [8.66, 0.72, 6.68], [0.03, 7.39, 2.92]], "Ta": [[5.56, 6.19, 7.17], [3.32, 2.46, 1.3], [5.63, 9.14, 1.37], [6.37, 3.55, 9.5], [10.78, 10.89, 0.28], [7.65, 0.85, 10.69], [2.94, 3.04, 9.15], [3.09, 8.13, 5.22], [1.81, 0.59, 3.39], [10.68, 6.8, 9.95]]}}, "density": {"method": "The volume that VASP's r²SCAN+rVV10 gave after the learned potential's quench.", "known_error": "It was 4% from the measured density (root mean square) in 45 oxide glasses and dense films.", "g_per_cm3": 8.55}, "thermal_conductivity": {"method": "Calculated by the harmonic theory of Allen and Feldman, in r²SCAN+rVV10 without spin, by our plane-wave PAW DFT code. That relaxed the cell's atoms again at its volume, to 0.003 eV/Å, and found its force constants by perturbation theory, at 500 eV and Γ. They were interpolated to 4×4×4 wavevectors, with the long-ranged forces of the Born charges. A mode's diffusivity sums its couplings to the others by the heat flux, and we gave that sum's delta function a Gaussian's standard deviation of 1.1 meV, which is four spacings of the lower half of the modes. The modes have Bose–Einstein statistics, and the structure is frozen at every temperature. Anharmonicity, the long free paths of sound waves, any electrons' heat and a film's interfaces are left out.", "known_error": "It usually reads low, and it failed its check on films. For about 55 bulk oxide glasses at room temperature, it gave a median 0.8 of the measured value, and 0.65 to 1.1 for eight in ten. About a quarter of those were measured as diffusivities, which we multiplied by our own heat capacities. For 19 oxide and nitride films the median was 0.8 too, but that range was 0.5 to 1.6, and it predicted the changes between one laboratory's films no better than assuming none. In–Zn and In–Ga–Zn oxides read 0.45 to 0.75, and no oxide of Hf or Zr could be checked. Other temperatures are nearly unchecked, and the cold values can be much lower still, as Si₃N₄'s was at 100 K.", "cautions": ["Some of these results are doubtful; see the notes after them."], "at_300_k_w_per_m_k": 0.719, "along_x_y_and_z_at_300_k_w_per_m_k": [0.723, 0.685, 0.749], "by_temperature_w_per_m_k": {"100 K": 0.369, "150 K": 0.496, "200 K": 0.593, "250 K": 0.666, "300 K": 0.719, "400 K": 0.787, "500 K": 0.825, "600 K": 0.849}, "notes_on_the_results": {"cautions": ["In this cell, some interpolated modes away from Γ are imaginary, and are left out."]}}, "dielectric_response": {"method": "Perturbation theory in r²SCAN+rVV10 by our DFT code, on a shifted 2×2×2 mesh, with the ions' part from the harmonic modes at Γ. One soft mode can dominate that part in a cell.", "known_error": "These weren't themselves checked against measurements. In 356 oxide cells both constants were a median 2% above those of a method in VASP, whose static constant erred by about 25% against measured oxides. That one was 1.6 to 1.8 times too high for five of nine films with much La or Zr, and only 0.4 to 0.6 of the four highest measured constants, those of Nb₂O₅, SrTa₂O₆, LaLuO₃ and a bismuth borate.", "electronic_dielectric_constant": 4.26, "static_dielectric_constant": 20.0, "mean_born_charges_e": {"Ba": 2.91, "Hf": 5.07, "O": -2.45, "Ta": 5.66}}, "run_times": ["r²SCAN+rVV10 relaxation, perturbation theory with a field and Allen–Feldman sums in our DFT code (98 atoms): 663 s on 16 vCPUs (AMD EPYC)."]}